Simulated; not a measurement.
{"fragment": "SiH2OH", "formula": "SiH3O", "face": "tetragonal MoSi₂(112)", "about": "Part of a network of reactions for the thermal atomic layer deposition of MoSi2 on itself. The slab was cut from the crystal at rev-vdW-DF2's lattice (a = 3.215, c = 7.867 Å), and is 8.3 Å thick, with its lowest 57% of atoms held and Si outermost. In rev-vdW-DF2 it had the lowest surface energy of 19 endings of 9 low-index faces that aren't polar, each in its smallest cell, at chemical potentials midway between those of the film's equilibria with its two neighbouring solids. In rev-vdW-DF2's tests of this slab with Cl, CO and an adatom, a finer k-mesh than the energies' moved an energy of adsorption by up to 0.02 eV (1.8%), a wider cell (where the site was the same) by 0.03 eV (2.3%), and more held layers by 0.09 eV (7.4%), where the percentages are of those energies' mean size. Its outer atoms shift off their symmetric places, in patterns that lie within 0.02 eV a cell of one another. The film is taken to be this form of the crystal, though it may grow in another, or be amorphous.", "method": "Plane-wave PAW DFT. rev-vdW-DF2 made the structures and vibrations, from starts that learned potentials proposed, and r²SCAN+rVV10, optB88-vdW and RPBE are single points on those structures. optB88-vdW is close kin to rev-vdW-DF2, so their agreement shows little, and RPBE has no dispersion, so it binds large fragments too weakly. A star marks what is adsorbed. Each fragment is alone in its cell on a clean face, where a film that grows is crowded and rough. Energies are electronic, with no zero-point energy unless they say so. The slab is Mo24Si60, with its lowest 48 atoms held, in a cell of 1.24 nm² by 25 Å, with a dipole correction. Its k-mesh is 2×2 shifted for structures and 3×3 for energies, which are extrapolated from a Gaussian smearing of 0.2 eV. Each energy had a search for lower electronic states. rev-vdW-DF2's also tested for a magnet, and the other methods have spin only where it found one. Free molecules and solids were relaxed in rev-vdW-DF2 too, in cells and meshes of their own, and each method has one cutoff for them and the slab. Atoms count as bonded within 1.22 times the sum of their covalent radii plus 0.1 Å, and hollows of different stacking aren't told apart. Wavenumbers are with the slab held still, so by the reduced mass the stretch of a bond to one of its atoms is too low, by up to about half where that atom is much the lighter.", "search": "The learned potential PET-MAD relaxed 40 starts, which were made by docking it at random sites. It then tried 16 changes to the lowest. Another learned potential relaxed 96 more starts. DFT relaxed 5 of the proposed structures.", "known_errors": ["Against 9 binding energies of H, O and small molecules on Ru, Rh and Ir, derived from measurements, the mean absolute error was 0.33 eV (29% of the mean size) in rev-vdW-DF2, 0.49 (43%) in r²SCAN+rVV10, 0.33 (29%) in optB88-vdW and 0.29 (25%) in RPBE. In rev-vdW-DF2, all of them were too strong. RPBE's error is mostly that of NH₃ and two alkanes, which it binds too weakly or not at all. In rev-vdW-DF2, 7 differences between them of over 0.2 eV (0.61 on average) were 25% off, and 100% had the right sign. So rev-vdW-DF2 missed our pass mark (0.2 eV and 25%, with differences under 50% off and 85% right in sign). Trends between faces are barely tested. No measured case had a halogen, a precursor or a large ligand, or was on Mo or a compound.", "A random 75 early fragments were searched again, about three times as hard and from another seed. In rev-vdW-DF2 that found a state over 0.1 eV lower (3% of a mean formation energy) in 6 of them, by at most 0.8 eV. The larger ones among them had had about 50 to 65 starts on PET-MAD, where later ones have 112."], "first_starts_that_became_something_else_on_PET-MAD": {"SiH2* + OH*": 5, "SiHOH* + H*": 3}, "formation_energy_eV": {"reaction": "H2O(g) + SiH4(g) → SiH2OH* + 1.5 H2(g)", "rev-vdW-DF2": -1.62, "r²SCAN+rVV10": -1.79, "optB88-vdW": -1.59, "RPBE": -0.84, "range": "0.95 eV, 65% of their mean size (0.20 eV without RPBE)", "signs": "agree"}, "in_rev-vdW-DF2": {"bonded": "O to 1 Si; Si to 1 Mo and 2 Si", "bonds_to_the_slab_Å": {"O1–Si(s)": [1.82], "Si3–Mo(s)": [2.51], "Si3–Si(s)": [2.65, 2.83]}, "own_bonds_Å": {"O1–H2": 0.98, "O1–Si3": 1.89, "Si3–H4": 1.5, "Si3–H5": 1.5}, "bader_charge_e": -0.43, "bader_charges_e": {"O1": -1.45, "H2": 0.59, "Si3": 1.75, "H4": -0.65, "H5": -0.66}, "work_function_eV": {"clean": 4.58, "with_it": 4.16}, "d_band_centre_of_the_bonded_atoms_when_clean_eV": -0.28, "largest_move_of_a_slab_atom_Å": 0.32, "poses_and_their_eV_above_it_on_the_structures_mesh": [["O to 1 Si; Si to 1 Mo and 2 Si", 0.0], ["Si to 1 Si", 0.08], ["Si to 1 Si", 0.12]], "structure_Å": "O1 0.00 0.00 1.74; H2 -0.73 -0.20 2.36; Si3 0.55 1.77 1.34; H4 1.58 1.98 2.40; H5 -0.70 2.44 1.84; Si(s) -0.13 -0.39 -0.03; Mo(s) 1.16 1.51 -1.08; Si(s) 0.36 3.91 -0.50"}, "run_times": ["a search for a fragment's poses with the learned potential PET-MAD (89 atoms): 178 s on 16 vCPUs (AMD EPYC).", "relaxations with a learned potential, and not DFT (89 atoms): 16 s on one shared H100.", "rev-vdW-DF2 relaxation of a slab, 6 runs (84 to 89 atoms): 23 to 163 s each on 16 vCPUs (AMD EPYC).", "rev-vdW-DF2 single point on a slab, with a search for lower electronic states, 4 runs (84 to 89 atoms): 16 to 305 s each on 16 vCPUs (AMD EPYC).", "r²SCAN+rVV10 single point on a slab, with a search for lower electronic states, 2 runs (84 to 89 atoms): 92 to 96 s each on 16 vCPUs (AMD EPYC).", "optB88-vdW single point on a slab, with a search for lower electronic states, 2 runs (84 to 89 atoms): 29 to 59 s each on 16 vCPUs (AMD EPYC).", "RPBE single point on a slab, with a search for lower electronic states, 2 runs (84 to 89 atoms): 35 to 41 s each on 16 vCPUs (AMD EPYC).", "rev-vdW-DF2 force constants of an adsorbate by finite differences in the DFT code (89 atoms): 304 s on 16 vCPUs (AMD EPYC)."]}